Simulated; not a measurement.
{"film": "amorphous Ga–Zn oxide (Ga:Zn = 1:2)", "defect": "one added H", "method": "Plane-wave PAW DFT in VASP 6.6.1, with the potentials In_d, Ga_d_GW, Zn, O and H, at 450 eV, in a periodic amorphous cell of about 72 metal atoms, made self-consistent at the one k-point (¼, ¼, ¼). Each run begins with a rough one in PBEsol, which in a charged cell gives a BRMIX warning, as it starts from neutral atoms. Every run is a single point at a structure that r²SCAN relaxed in our DFT code, in a cell that a learned potential had quenched. A defect's structure is a minimum from a search about one site. It needn't be the lowest there, nor its charge the stable one. The cell has one defect for about 100 O, and a uniform background cancels any charge. Its O are matched to the perfect film's by the least movement, which also names any vacant site, and a distance from the defect is from the nearest of that site and its H. r²SCAN and LAK are meta-GGAs, and HSE06 is a screened hybrid. A shift is a core electron's binding energy, as XPS sees it, less its element's mean in the perfect cell. An initial-state shift has no hole, and is that of the depth of r²SCAN's 1s level, for the metals too. A shift with the hole comes from the cost in total energy of taking an electron from one atom's O 1s, In 3d, Ga 2p or Zn 2p shell and out of the cell, while the valence electrons relax, without spin, and the atoms and the other core electrons are held. That cost less the 1s level's depth is set against its mean over eight O, or two atoms of that metal, drawn at random from the perfect cell, and the difference is added to the initial-state shift. A defect's cell is aligned with the perfect one on the levels of the half of the atoms that lie furthest from the defect. The atoms described are any hydroxyl's O, the nearest metal to any H on metal and, where electrons are trapped, the nearby metal or pair of metals whose spheres gain most s electrons in r²SCAN. Beside an H, those must also match the metals that hold the electrons in our DFT code. If that leaves no O or no metal, the most changed one is added, which is that within 4 Å whose 1s level the defect moves most, up or down. In, Ga and Zn count as bonded to O within 2.65, 2.35 and 2.5 Å, and to H within 2.45, 2.2 and 2.25, and H to O within 1.3.", "film's_making": "The film is modelled by 7 cubic, periodic and stoichiometric cells of 156 atoms, with no surface and no hydrogen of their own. A learned potential cooled each from a melt, at 30 K/ps from 1,900 to 700 K, at no pressure. Most compositions were cooled more slowly, but those like this one then tend to crystallise. 1 more of this film's cells was dropped for beginning to crystallise. r²SCAN relaxed the cells to zero pressure, though a cube keeps a shear stress of about 1 GPa, and aged them: it put a vacancy (neutral, and +2) or a proton at each O, or a hydride beside each metal atom, relaxed, undid that and relaxed again, and kept any form that was over 0.04 eV lower with no O–O or metal–metal bond. A wider search can still find lower ones. A sputtered or ALD film isn't made so, and its structure may differ.", "known_errors": "An initial-state shift can have the wrong sign beside a defect: in our first 450 or so defects, r²SCAN's hole added 0.4 to 1.0 eV at a hydroxyl, and took 0.3 to 1.0 eV from a metal with trapped electrons, 0.2 ± 0.1 from a hydride's metal and 0.1 ± 0.2 from an O beside a vacancy. Beside a charged defect that was alone, with no free carriers, the shifts would be roughly 0.2 eV higher for each positive charge and lower for each negative one, which can be 100% of them, and that isn't added. The few drawn atoms leave the zero of the shifts with a hole unsure by about 0.04 eV, or 8% of a shift of 0.5 eV. In five defects' cells, a cutoff of 600 eV or four k-points moved r²SCAN's shifts by at most 0.01 eV, or 2% of their mean size. Between gases, such shifts were within about 5% of those of PySCF with all electrons, though each metal had only two or three gases. No larger cell was tried, and no second code has repeated a film.", "lab_check": "Against hydroxyls' measured O 1s shifts in eight crystalline hydroxides and oxyhydroxides, r²SCAN's were 14% (0.16 eV) off on average, mostly too small, which passes our bar of 25%. LAK's and HSE06's were 12% off. In amorphous InGaZnO₄, ZnGa₂O₄ and ZnAl₂O₄, seven separations of O 1s from a metal's line, less the same in that metal's own oxide, were 92% (0.23 eV) off in r²SCAN, which misses that bar, though the sources themselves scatter by 0.1 to 0.3 eV. The shifts of metal–metal bonds in GaSe and InSe had the right sign and were 33% too small, but are too few for a test. No shift at a vacancy or a hydride was checked.", "series": "XPS shifts: added H atoms in amorphous Ga–Zn oxide (Ga:Zn = 1:2)", "cell": {"name": "cell 4, site 120", "atoms_with_no_defect": "Ga24 Zn48 O84", "side_Å": 12.56, "film's_density_g/cm³": 5.14}, "charge": "+1", "hydrogen_is": "a hydroxyl", "atoms_within_4_Å_of_the_defect_or_described_below,_by_their_numbers_in_this_cell,_xyz_in_Å": "H 156: 0.00 0.00 0.00; O 137: -0.38 -0.66 0.62; O 110: 0.06 1.50 -1.12; Zn 54: -0.64 -2.09 -0.82; Zn 26: -2.16 0.13 1.05; Ga 17: 1.32 2.22 0.11; O 96: 1.61 1.20 1.63; Zn 29: 0.26 0.21 2.69; O 127: -0.58 -1.41 -2.56; Zn 69: -1.75 2.26 -1.08; Ga 14: 1.10 -2.46 1.77; O 116: 0.80 -3.16 0.10; O 126: 3.01 -1.12 -0.58; Ga 22: 1.40 1.52 -2.56; Zn 31: 3.15 -0.11 1.06; O 103: -3.17 0.99 -0.31; O 120: -1.59 0.86 2.81; O 83: 2.57 2.17 -1.23; O 148: 0.27 -1.74 3.31; O 86: -2.37 -2.92 -0.46; O 149: -1.84 3.36 0.61; Zn 68: -1.23 -0.15 -3.69; O 84: 2.73 -1.69 2.22; O 106: -3.14 -1.35 1.97", "about_this_form": ["The film doesn't go back once this defect is undone, so its changes include a lasting rearrangement."], "atoms": [{"line": "O 1s of atom 137", "is": "a hydroxyl's O", "neighbours_(and_how_many_O_each_metal_has)": "Zn at 2.00 Å (4 O), Zn at 2.05 Å (4 O), Zn at 2.34 Å (5 O); H at 0.981 Å", "from_the_defect_Å": 0.98, "in_the_perfect_film": "Ga at 1.87 Å (4 O), Zn at 2.01 Å (4 O), Zn at 2.06 Å (4 O), Zn at 2.12 Å (5 O)", "moved_from_there_Å": 0.62, "initial-state_shift_in_r²SCAN_eV": 0.71, "of_which_the_change_from_the_perfect_film_eV": 0.67, "shift_with_the_hole_eV": {"r²SCAN": 1.18, "LAK": 1.3, "HSE06": 1.22}}, {"line": "Zn 2p of atom 69", "is": "the most changed metal within 4 Å", "neighbours": "O at 1.96, 1.97, 2.02 and 2.06 Å; nearest metal Zn at 2.86 Å", "from_the_defect_Å": 3.05, "in_the_perfect_film": "O at 1.94, 1.97, 2.03 and 2.03 Å; nearest metal Zn at 2.87 Å", "moved_from_there_Å": 0.06, "initial-state_shift_in_r²SCAN_eV": 0.17, "of_which_the_change_from_the_perfect_film_eV": 0.2, "shift_with_the_hole_eV": {"r²SCAN": 0.23, "LAK": 0.24, "HSE06": 0.26}}], "other_atoms_within_4_Å": {"columns": "the atom (and its neighbours), its distance from the defect in Å, its initial-state shift in r²SCAN, and the change in that from the perfect film, in eV", "rows": ["O 110 (Ga2Zn) 1.87 0.54 0.28", "Zn 54 (4 O) 2.34 -0.36 -0.17", "Zn 26 (4 O) 2.41 0.14 -0.04", "Ga 17 (4 O) 2.59 0.36 0.15", "O 96 (GaZn3) 2.59 0.43 0.12", "Zn 29 (5 O) 2.71 -0.23 0.01", "O 127 (Zn3) 2.99 -0.65 -0.05", "Ga 14 (4 O) 3.22 0.61 0.12", "O 116 (GaZn3) 3.26 0.48 0.37", "O 126 (Zn3) 3.26 -0.50 0.00", "Ga 22 (4 O) 3.29 0.37 0.09", "Zn 31 (4 O) 3.33 -0.06 -0.01", "O 103 (GaZn3, was GaZn2) 3.34 0.29 0.09", "O 120 (Zn4) 3.34 -0.05 0.13", "O 83 (Ga2Zn) 3.58 0.10 0.11", "O 148 (GaZn3, was Zn4) 3.75 0.50 0.40", "O 86 (Ga2Zn) 3.79 -0.09 0.04", "O 149 (Zn4) 3.88 -0.06 0.05", "Zn 68 (3 O) 3.89 0.51 0.00", "O 84 (GaZn3) 3.90 0.25 -0.03", "O 106 (GaZn3) 3.95 0.11 0.14"]}, "initial-state_shifts_in_r²SCAN_of_the_cell's_83_O_other_than_a_hydroxyl's": {"mean_change_from_the_perfect_film_of_the_13_within_4_Å_eV": 0.13, "greatest_eV": {"here": 0.79, "at_the_same_sites_in_the_perfect_film": 0.81}, "number_over_+0.8_eV": {"here": 0, "at_the_same_sites_in_the_perfect_film": 1}}, "rough_addition_to_the_shifts_beside_the_defect_if_it_were_alone,_with_no_background_or_free_carriers,_as_a_point_charge_in_the_film's_calculated_static_permittivity_eV": 0.25, "mean_seconds_for_one_hole_on_16_vCPUs,_with_the_last_two_starting_from_r²SCAN's_orbitals": {"the start in PBEsol": 282, "r²SCAN": 448, "LAK": 451, "HSE06": 3504}, "run_times": ["r²SCAN ground state, with core levels and field gradients, in VASP, 2 runs (156 to 157 atoms): 521 to 527 s each on 16 vCPUs (Intel Xeon).", "single points with a core hole in r²SCAN, then LAK, then HSE06, in VASP, 2 runs (157 atoms): 4,332 to 5,040 s each on 16 vCPUs (AMD EPYC).", "LAK ground state, with core levels and field gradients, in VASP (157 atoms): 604 s on 16 vCPUs (Intel Xeon).", "HSE06 ground state, with core levels and field gradients, in VASP (157 atoms): 3,212 s on 16 vCPUs (AMD EPYC)."]}